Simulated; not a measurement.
{"formula": "SrPd2AlSn", "space_group": "P4/nmm", "property": "orbital make-up of the electronic states", "method": {"name": "r²SCAN, with Löwdin's projections of the states", "program": "our DFT code", "known_error": "In our tests on 61 crystals, our DFT code and VASP agreed within 0.05 eV on a centre and 1 point on a share nine times in ten, but another choice of orbitals often changes a share by 10 to 60% of itself, and typically moves a centre by 0.1 eV, or by 0.3 for an early metal's d and 0.7 for a metal's p."}, "notes": ["Our DFT code projects the states on free atoms' orbitals, made orthogonal by Löwdin's method, and our own script averages over energy, so counts and shares are approximate.", "A shell's centre is the mean energy of the middle 80% of its filled states, over all its element's atoms, and its marks are the means around their 10% and 90% points. Its count includes its share of the bonds, so a formally empty shell has one too.", "Energies are from the Fermi level, and states are counted down to −12 eV, or −17 for Al 3p, Sn 5s and Sn 5p. A shell may have gaps between its marks, so its centre is a mean and needn't be a level. Weight in a distant band can pull a mark far out, and the centre too.", "Densities of states are of both spins, and are converged to about 5%, except beside narrow peaks and in dips. Those at the Fermi level are averaged over about 0.1 eV, so beside a steep edge they take in its tail.", "The rest of the states lies in shells that aren't named, such as most elements' outer s, or in no orbital, as between the atoms. Most metals' empty p shells aren't projected on, so their neighbours' counts and shares take in part of that weight.", "The empty d shell of Sr is projected on for the shares, and not for the counts.", "The d shell of Sr is wide enough to take in part of the neighbours' states, so its weight at the Fermi level can be too high.", "These states are calculated without spin–orbit coupling, which would split Sn 5p."], "values": {"filled_shells": {"Pd 4d": {"electrons_per_atom": 9.4, "centre_eV": -3.39, "lower_mark_eV": -4.5, "upper_mark_eV": -2.1}, "Al 3p": {"electrons_per_atom": 2.2, "centre_eV": -2.74, "lower_mark_eV": -5.9, "upper_mark_eV": -0.2}, "Sn 5s": {"electrons_per_atom": 1.5, "centre_eV": -7.58, "lower_mark_eV": -8.7, "upper_mark_eV": -2.1}, "Sn 5p": {"electrons_per_atom": 3.0, "centre_eV": -2.66, "lower_mark_eV": -4.6, "upper_mark_eV": -0.4}}, "states_at_the_fermi_level_per_eV_per_atom": 0.57, "mean_states_per_eV_per_atom_in_ranges_from_the_fermi_level": {"−1.5 to 0 eV": 0.45, "−0.3 to 0 eV": 0.59, "0 to 0.3 eV": 0.56, "0 to 1.5 eV": 0.42}, "shares_at_the_fermi_level_percent": {"Al 3p": 28, "Sn 5p": 22, "Sr 4d": 20, "Pd 4d": 19, "Sn 5s": 2, "the rest": 9}, "states_at_the_fermi_level_per_eV_per_atom_of_its_element": {"Sr 4d": 0.57, "Pd 4d": 0.27, "Al 3p": 0.78, "Sn 5s": 0.062, "Sn 5p": 0.63}}, "structure": {"origin_choice": 2, "cell": {"a": 4.531, "c": 10.577}, "sites": [["Sr", "2c", 0.25, 0.25, 0.2495], ["Pd", "2a", 0.75, 0.25, 0], ["Pd", "2c", 0.25, 0.25, 0.6103], ["Al", "2b", 0.75, 0.25, 0.5], ["Sn", "2c", 0.25, 0.25, 0.8663]], "relaxed_in": "r²SCAN", "starting_structure": "a calculated one from the Open Quantum Materials Database"}, "ground_state": {"method": "r²SCAN", "program": "our DFT code", "energy_above_hull_meV_per_atom": 108, "magnetic_order": "none"}, "notes_on_the_results": {"notes": ["Within 1.5 eV of the Fermi level the density of states, per eV and atom and averaged over about 0.1 eV, is highest (0.60) at −0.55 eV. Within 1.5 eV of the Fermi level it is lowest (0.25) at the lower end of that range."]}, "run_times": {"this_property": ["Our DFT code, r²SCAN single point with density of states, 2 runs (10 atoms, 256 k-points, 1,575-point k-mesh for the density of states): 20 to 23 s each on 16 vCPUs (Intel Xeon).", "Of these, the runs added for the analysis of the shells (methods run: r²SCAN) used 6.1 vCPU-minutes.", "Of these, the runs added for the analysis of the Fermi level (methods run: r²SCAN) used 5.3 vCPU-minutes.", "A calculation may also rest on runs that weren't added for it."]}}